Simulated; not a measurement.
{"formula": "K2Ba2USe6", "space_group": "C2/m", "property": "electric field gradients and quadrupole couplings", "method": {"name": "r²SCAN+rVV10", "program": "dft", "known_error": "In our tests on 74 crystals, 83 quadrupole couplings of various elements lay typically 10% from the measured ones, and within 25% four times in five, though small ones can be far off."}, "notes": ["The gradients are for atoms at rest. Vzz is the tensor's principal value of largest size. A coupling is the size of eQVzz/h, for the isotope's tabulated quadrupole moment Q (Stone, IAEA, INDC(NDS)-0833, 2021). A site's number counts its element's sites in the structure's order. The gradients are calculated with harder PAW data than usual, which can change the gradients at elements other than U by about a tenth.", "Spin–orbit coupling is left out, which can move the gradients at and beside U. In our tests it moved some heavy elements' by next to nothing, and Bi's in Bi₂Se₃ by over half.", "The remaining notes are on the crystal's structure and ground state.", "With spin–orbit coupling a gap in r²SCAN+rVV10 is usually too narrow, so it needn't be nearer the real one than the gap without."], "caution": "The crystal's structure or ground state is in some doubt; see the notes after the results.", "values": {"sites": {"K": {"Vzz_1e21_V_per_m2": -0.76, "asymmetry": 0.73, "isotope": "39K", "quadrupole_coupling_size_MHz": 1.11, "highest_NQR_line_MHz": 0.603}, "Ba": {"Vzz_1e21_V_per_m2": 6.08, "asymmetry": 0.34, "isotope": "137Ba", "quadrupole_coupling_size_MHz": 34.7, "highest_NQR_line_MHz": 17.7}, "U": {"Vzz_1e21_V_per_m2": -2.08, "asymmetry": 0.26, "Vzz_axis": "along a"}, "Se1": {"Vzz_1e21_V_per_m2": 2.96, "asymmetry": 0.34}, "Se2": {"Vzz_1e21_V_per_m2": 3.63, "asymmetry": 0.29}}}, "structure": {"cell": {"a": 8.009, "b": 13.228, "c": 7.846, "beta": 110.15}, "sites": [["K", "4g", 0, 0.1791, 0], ["Ba", "4h", 0, 0.338, 0.5], ["U", "2c", 0, 0, 0.5], ["Se", "4i", 0.1997, 0, 0.2855], ["Se", "8j", 0.2145, 0.1439, 0.7128]], "relaxed_in": "r²SCAN+rVV10", "starting_structure": "a calculated one from the Alexandria database"}, "ground_state": {"method": "r²SCAN+rVV10", "program": "dft", "energy_above_hull_meV_per_atom": 88, "magnetic_order": "none"}, "notes_on_the_results": {"notes": ["The remaining notes are on the crystal's structure and ground state.", "At its size, the gap in r²SCAN+rVV10 is typically 20 to 40% too narrow, by our tests, and can be under half the real one."]}, "run_times": {"this_property": ["r²SCAN+rVV10 single point with electric field gradients (11 atoms, 96 k-points, 800 eV cutoff): 68 s on 16 vCPUs (Intel Xeon)."]}}